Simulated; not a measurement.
{"formula": "SnO2", "space_group": "Pbcn", "property": "point defect", "of": {"defect": "Ga on Sn's site"}, "method": {"name": "HSE06 supercell at one k-point, with the atoms held where r²SCAN left them after a search in PBEsol, and corrected for its size", "program": "VASP 6.6.1, with our DFT code for the band gap and the permittivities, and pydefect 0.10.1 for the correction", "known_error": "Only two deep acceptors' levels were checked, which were 0.06 and 0.13 eV deeper than measured; it binds localised holes less deeply than our study in r²SCAN, by up to 2 eV in the widest gaps."}, "notes": ["Charges from +3 to −1 were calculated, in a supercell of 96 atoms whose images lie 11.1 Å apart. There, at one mean-value k-point, away from Γ, VASP relaxed 16 defect structures with PBEsol, and then, with r²SCAN, the best at each charge that the defect held. A relaxation stops, often at its first step in the second functional, once it is predicted to gain under 4 meV more in the first or 8 meV in the second, and that gain is counted. One that runs out of steps may have up to 50 meV left. The size correction (after Kumagai and Oba) uses a static permittivity of 11.4 to 12.0 by axis.", "VASP then ran HSE06 on three of the defect's structures and on the perfect cell, with the atoms held. Those are the states that were stable in r²SCAN or might become so, and the hybrid hasn't tested any other charge. The valence-band top is the perfect cell's highest level, moved by r²SCAN's step from its k-point to the true top, and the gap of 3.1 eV is HSE06's by our DFT code. These values leave out spin–orbit coupling, which hardly changes the ground state's gap.", "Only the nearest neighbours are listed, so longer bonds may be left out.", "The remaining notes are on the crystal's structure and ground state.", "The gap of an oxide of Zn, Cd, In or tetravalent Sn in r²SCAN is often half the real one."], "caution": "Some of these results are doubtful; see the notes after them.", "structure": {"cell": {"a": 4.731, "b": 5.745, "c": 5.239}, "sites": [["Sn", "4c", 0, 0.1651, 0.25], ["O", "8d", 0.2298, 0.1077, 0.5789]], "relaxed_in": "r²SCAN", "starting_structure": "a calculated one from the Open Quantum Materials Database"}, "values": {"host_band_gap_eV": 3.13, "stable_charges": [0, -1], "further_charges_may_be_stable": true, "transition_levels": [{"charges": "0/-1", "above_valence_band_eV": 1.09, "below_conduction_band_eV": 2.04}]}, "ground_state": {"method": "r²SCAN", "program": "our DFT code", "energy_above_hull_meV_per_atom": 17, "magnetic_order": "none"}, "notes_on_the_results": {"notes": ["As the Fermi level rises through the gap, the defect's charge goes from 0 to −1. (0/−1) lies 1.09 eV above the valence-band top and 2.04 eV below the conduction-band bottom. No positive state was found to be stable in the gap (but no starting structure put a second hole into the first one's distortion).", "Counting from the valence-band top, the study from r²SCAN's energies, in the same gap, has (0/−1) at 1.36 eV. That study's energy at a charge of 0 isn't plain r²SCAN's, whose self-interaction tends to spread a carrier. The trapped hole's energy is taken from its orbital, as calculated in the same structure without that carrier.", "At a charge of −1, it has 6 O at 1.99 to 2.06 Å, where Sn had 6 O at 2.04 to 2.11 Å. At a charge of 0, with one unpaired electron and 77% of the atoms' spin on one O, it has 6 O at 1.96 to 2.10 Å, where Sn had 6 O at 2.04 to 2.11 Å.", "With self-interaction taken out, the study in r²SCAN traps a hole 1.36 eV from the valence-band top, at a charge of 0. Methods can differ by half an eV or more on such a carrier, even on one structure.", "At a charge of +1, r²SCAN's own state would be stable. It is left out, since this method can't put a further hole's energy on the same footing as the trapped first one's, so the defect may well turn positive.", "HSE06 often makes so wide a gap too narrow, by a few tenths of an eV or, in the widest, by over 2 eV, so levels may lie further from one edge or both than is given, and one just inside the true gap may be missed.", "The remaining notes are on the crystal's structure and ground state.", "The crystal lies 17 meV per atom above another structure of this formula, one from the Materials Project in space group P4_2/mnm."]}, "run_times": {"this_property": ["Our DFT code, r²SCAN single point (12 atoms, 72 k-points): 7 s on 4 vCPUs (Intel Xeon Platinum 8488C).", "Our DFT code, HSE06 single point with band energies (12 atoms, 64 k-points, bands at 2 k-points): 21 s on 16 vCPUs (Intel Xeon 6975P-C).", "Our DFT code, r²SCAN single point with band energies (12 atoms, 128 k-points, bands at 4 k-points): 5 s on 4 vCPUs (AMD EPYC).", "Our DFT code, r²SCAN DFPT Γ-point phonons, permittivity and Born charges with their ground state (12 atoms, 120 k-points, further k-points of its own for the field's response): 2.6 min on 4 vCPUs (Intel Xeon 6975P-C).", "pydefect, finite-size charge corrections, 28 runs: 2 to 4 s each on 4 vCPUs, summing to 72 s.", "Its runs, timed or not, include those on the perfect crystal, and the semilocal search for the defect's structures."]}}